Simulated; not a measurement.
{"formula": "MgSnO3", "space_group": "Pnma", "property": "spin–orbit splittings at the band edges", "method": {"name": "r²SCAN with spin–orbit coupling", "program": "dft", "known_error": "In our tests on 11 semiconductors with no atom heavier than tellurium, r²SCAN's split-off energies were typically 5% under the measured ones (in Carrier and Wei, arXiv:cond-mat/0403409), while its gaps are usually too narrow, and its spin splittings have had only one test against measurement (Sakano et al., arXiv:1205.3005)."}, "notes": ["The bands, and so the gap, were made self-consistent with spin–orbit coupling, with no atom moved.", "The crystal has an inversion, which with time reversal keeps every level twofold, so no band's spins are split.", "Coordinates of k are in the reciprocal axes of the conventional cell.", "The remaining notes are on the crystal's structure and ground state.", "The gap in r²SCAN is typically 20 to 30% too narrow, by our tests."], "structure": {"cell": {"a": 5.398, "b": 7.73, "c": 5.259}, "sites": [["Mg", "4c", 0.0432, 0.25, 0.5001], ["Sn", "4a", 0, 0, 0], ["O", "4c", 0.4159, 0.25, 0.366], ["O", "8d", 0.1773, 0.5711, 0.3282]], "relaxed_in": "r²SCAN", "starting_structure": "a calculated one from the Alexandria database"}, "values": {"r²SCAN_gap_without_the_coupling_eV": 3.04, "r²SCAN_gap_with_the_coupling_eV": 3.04, "valence_top_at": "near k = (0.38, 0, 0)", "conduction_bottom_at": "Γ", "valence_spin_splitting_meV": 0, "valence_spin_splitting_coefficient_α_eV_Å": 0, "conduction_spin_splitting_meV": 0, "conduction_spin_splitting_coefficient_α_eV_Å": 0}, "measured": ["Measured on MgSnO3 (phase not stated): optical gap 3.38 eV (film, direct allowed, spray-deposited from 1:1 Mg:Sn solution, annealed at 500 C, Tauc plot)."], "ground_state": {"method": "r²SCAN", "program": "dft", "energy_above_hull_meV_per_atom": 74, "magnetic_order": "none"}, "notes_on_the_results": {"notes": ["Without the coupling, neither edge is a threefold level that lies clear of the other bands, so no split-off energy is given.", "The remaining notes are on the crystal's structure and ground state.", "Another structure of this formula, one from the Materials Project in space group R-3, lies 65 meV per atom below the crystal."]}, "run_times": {"this_property": ["r²SCAN+SOC single point with band energies (20 atoms, 36 k-points, with a search for the band edges over many further k-points): 12 s on 16 vCPUs (AMD EPYC)."]}}